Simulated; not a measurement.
{"formula": "MgNpO4", "space_group": "Cmmm", "property": "refractive index and optical absorption", "method": {"name": "r²SCAN by independent particles, moved to HSE06's gap, without excitons, local fields, phonons or spin–orbit coupling", "program": "dft", "known_error": "We have no test on magnets, and in our tests on 54 other crystals with direct gaps over 1.2 eV, it missed the refractive index measured below the gap by 3% on average."}, "notes": ["Spin–orbit coupling, which is left out, splits a partly filled f shell, and may change the gap and this spectrum markedly.", "The onsets share the error of HSE06's gap. We have no test on such magnets, and in our tests on four magnetic dioxides of actinides HSE06 missed the measured gap by 0.3 eV on average.", "The remaining notes are on the crystal's structure and ground state.", "A partly filled 5f shell has several states in r²SCAN, and a calculation can end in one that is up to 0.1 eV per atom above the lowest, with another gap and another ranking of the magnetic orders.", "The ground state's moments on neptunium are the spins alone, without the orbital moments that spin–orbit coupling brings. The real moments on neptunium, and their order, may be quite different, or they may vanish.", "r²SCAN puts the filled 5f levels of neptunium too high and the empty ones too low, so the real gap may be much wider than r²SCAN's, as it was by 1.5 to 2 eV in our tests of three dioxides.", "With spin–orbit coupling a gap in r²SCAN is usually too narrow, so it needn't be nearer the real one than the gap without.", "r²SCAN can choose the wrong magnetic order, or give one to a crystal that really has none."], "caution": "Some of these results are doubtful; see the notes after them.", "values": {"refractive_index_at_long_wavelengths": 2.12, "electronic_permittivity": 4.48, "refractive_index_at_589_nm": 2.18, "refractive_index_at_589_nm_by_polarisation": {"along a": 2.26, "along b": 1.94, "along c": 2.33}, "birefringence_at_long_wavelengths": 0.336, "birefringence_at_589_nm": 0.385, "abbe_number": 23, "onset_of_direct_absorption_at_1_per_μm_eV": 4.05, "onset_above_band_gap_eV": 0.91, "onset_of_direct_absorption_at_10_per_μm_eV": 4.23, "direct_absorption_at_589_nm_per_μm": 0, "efficiency_of_an_ideal_solar_cell_0.5_μm_thick_by_direct_absorption_percent": 0.6}, "structure": {"cell": {"a": 6.486, "b": 6.642, "c": 3.44}, "sites": [["Mg", "2a", 0, 0, 0], ["Np", "2c", 0.5, 0, 0.5], ["O", "4h", 0.2036, 0, 0.5], ["O", "4i", 0, 0.3067, 0]], "relaxed_in": "r²SCAN", "starting_structure": "a calculated one, made by putting other elements into a structure from the Materials Project or the Crystallography Open Database and relaxing it with the learned potential PET-OMat"}, "ground_state": {"method": "r²SCAN", "program": "dft", "energy_above_hull_meV_per_atom": 0, "magnetic_order": "antiferromagnetic"}, "notes_on_the_results": {"notes": ["Every transition is moved up by 1.76 eV, which makes the least direct gap 3.22 eV, as in HSE06. The band gap in HSE06 is 3.14 eV, and without phonons nothing is absorbed between the two.", "The transition across r²SCAN's least direct gap is forbidden or nearly so: its Kane energy 2|p|²/m is under 0.01 eV. No transition at that point up to 3.0 eV higher has a mean Kane energy of 1 eV.", "Direct absorption that is under 1 per μm, but can still matter in a thick piece, begins at the least direct gap of 3.22 eV.", "Some polarisation reaches 1 per μm at 3.84 eV, and at 4.09 eV all of them do, a spread of 0.25 eV. By axis, it is first reached at 4.06 eV along a, 3.84 eV along b and 4.09 eV along c. In between, the strongest absorption falls back to 1.3 per μm, at 3.98 eV.", "Up to 10 eV, the mean ε₂, smoothed by 0.1 eV, has peaks of 3.3 at 4.6 eV, 3.6 at 5.4 eV, 4.7 at 6.7 eV and 5.2 at 8.6 eV.", "Sunlight (AM1.5G) offers 1.2 mA/cm² above the band gap of 3.14 eV, of which a film 500 nm thick on a mirror, with no reflection at its front, absorbs 0.2 by direct transitions. With only the radiative loss of a perfect absorber with that gap, a film's efficiency would be 0.6%. That is as uncertain as the absorption near the edge.", "The shift exceeds the gap that it corrects, so the strength of the absorption near the edge is uncertain. Where that absorption is strong, the index is uncertain too, even at long wavelengths. In a magnet one shift for all transitions is crude, and those within an ion's own shell, which colour many such crystals, are missing. With Np, spin–orbit coupling could lower the edge by anything from almost nothing to about 1.2 eV, and no value from this spectrum is corrected for that. If p, d or f levels of Np form a band edge, spin–orbit coupling mixes them, which can brighten a weak or forbidden transition, though not one that parity forbids, and can shrink the spread between polarisations. r²SCAN misplaces the f levels of Np, so the transitions from or to them are unreliable."]}, "run_times": {"this_property": ["HSE06 single point with band energies, 2 runs (12 atoms, 50 k-points, bands at 6 k-points, spin-polarised): 90 s to 1.9 min each on 16 vCPUs.", "PBEsol+U single point, 2 runs (12 atoms, 30 k-points, spin-polarised): 13 to 17 s each on 4 vCPUs.", "PBEsol+U search for the lowest filling of the orbitals (12 atoms, 30 k-points, spin-polarised, light settings): 8 s on 4 vCPUs (Intel Xeon 6975P-C).", "r²SCAN single point with independent-particle optics, 2 runs (12 atoms, 256 k-points, spin-polarised): 24 s (1 k-point for the optics, 40 empty bands) and 9.1 min (58 empty bands, k·p interpolation between the k-points) on 16 vCPUs (Intel Xeon).", "Together these used 3.5 vCPU-hours."]}}